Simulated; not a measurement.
{"formula": "Be", "space_group": "P6_3/mmc", "property": "relaxed structure and ground state", "method": {"name": "vdW-DF-cx", "program": "VASP 6.6.1", "in_general": "The crystal is relaxed with density functional theory in VASP, a plane-wave PAW code, using vdW-DF-cx, a nonlocal van der Waals functional, with spin. DFT starts from a learned potential's guess (PET-MAD or PET-OMat) where that lies near the starting structure, and from the starting structure too where the guess goes far. A few collinear magnetic orders are tried wherever a moment survives, and the relaxation keeps the starting symmetry unless such an order lowers it. All this is at 0 K, for perfectly ordered crystals, without zero-point energy, spin–orbit coupling or a Hubbard U. VASP gives the energies, forces and stresses, and our own optimiser moves the atoms and the cell, with the stress corrected for the finite cutoff."}, "structure": {"cell": {"a": 2.275, "c": 3.575}, "sites": [["Be", "2c", "1/3", "2/3", 0.25]], "relaxed_in": "vdW-DF-cx", "starting_structure": "a measured one from the Crystallography Open Database", "before_relaxation": {"space_group": "P6_3/mmc", "cell": {"a": 2.285, "c": 3.584}, "sites": [["Be", "2c", "1/3", "2/3", 0.25]]}}, "values": {"volume_Å3_per_atom": 8.01, "density_g_per_cm3": 1.87, "formation_energy_eV_per_atom": 0.0, "band_gap_eV": 0.0, "magnetic_order": "none"}, "measured": ["Measured at an unlisted temperature: a = 2.285 Å and c = 3.584 Å (Acta Crystallographica, Section B 40, 169, 1984; COD 9017314). The relaxed volume is 1.1% smaller."], "notes_on_the_results": {"notes": ["Relaxed Be: space group P6_3/mmc, 2 atoms in the primitive cell, 8.01 Å³ per atom, 1.87 g/cm³", "Neighbours: Be has 12 Be (6 at 2.22 and 6 at 2.28 Å) [anticuboctahedron].", "Formation energy: 0.000 eV per atom, from hcp Be (space group P6_3/mmc).", "Magnetism: no moments survive from a start with parallel spins.", "Band gap (vdW-DF-cx): none, so it is a metal. Its electrons could fill whole bands, but these overlap the next by at least 1.90 eV. The density of states at the Fermi level, averaged over about 0.1 eV, is 0.06 per eV per atom."]}, "run_times": {"this_calculation": ["VASP, vdW-DF-cx single point (2 atoms, 320 k-points, spin-polarised, light settings): 6 s on 16 vCPUs (AMD EPYC).", "The learned potential PET-OMat, finite-difference Hessian to precondition DFT's relaxation, 2 runs (2 atoms): 8 s each on 4 vCPUs (Intel Xeon).", "VASP, vdW-DF-cx relaxation, 2 runs (2 atoms): 17 s (3,564 k-points, 3 steps) and 40 s (7,935 k-points, 4 steps) on 16 vCPUs (AMD EPYC).", "VASP, vdW-DF-cx single point with band energies (2 atoms, 3,179 k-points, bands at 472 k-points): 15 s on 16 vCPUs (AMD EPYC).", "Together these used 22 vCPU-minutes."]}}